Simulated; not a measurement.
{"formula": "CrMnP2", "space_group": "P2_1/m", "property": "band gap", "method": {"name": "HSE06, without phonons or spin–orbit coupling", "program": "dft", "known_error": "In our tests HSE06 closed several narrow gaps, of up to 0.3 eV, and an optical one of 0.75 eV. A zero can also be false where the real crystal has a lower symmetry."}, "notes": ["The run keeps the crystal's symmetry, so it could miss a gap that needs orbitals or charges to order.", "The remaining notes are on the crystal's structure and ground state.", "r²SCAN puts the magnetic metals Cr, Fe and Co too low in energy beside many of their compounds, so one that has been made can seem unstable, most of all where that element is among its competing phases.", "r²SCAN can give a metal moments that are too large, or that the real one lacks, and can choose the wrong order."], "caution": "The crystal's structure or ground state is in some doubt; see the notes after the results.", "structure": {"cell": {"a": 5.609, "b": 3.451, "c": 5.935, "beta": 89.91}, "sites": [["Cr", "2e", 0.0031, 0.25, 0.2224], ["Mn", "2e", 0.5053, 0.25, 0.2665], ["P", "2e", 0.2282, 0.25, 0.5818], ["P", "2e", 0.7307, 0.25, 0.9123]], "relaxed_in": "r²SCAN", "starting_structure": "a calculated one from the Open Quantum Materials Database"}, "values": {"band_gap_eV": 0.0}, "ground_state": {"method": "r²SCAN", "program": "dft", "energy_above_hull_meV_per_atom": 16, "band_gap_eV": 0.0, "magnetic_order": "antiferromagnetic"}, "notes_on_the_results": {"notes": ["The remaining notes are on the crystal's structure and ground state.", "Another structure of this formula, one from the Materials Project in space group Pmc2_1, lies 10 meV per atom below the crystal.", "Against the structure on which the magnetic orders were first compared, the lowest one's relaxation strains the crystal by up to 1.5% and shifts atoms by up to 0.17 Å."]}, "run_times": {"this_property": ["HSE06 single point with band energies (16 atoms, 70 k-points, bands at 17 k-points, spin-polarised): 90 s on 16 vCPUs (AMD EPYC).", "HSE06 single point (16 atoms, 70 k-points, spin-polarised): 67 s on 16 vCPUs (AMD EPYC).", "Together these used 42 vCPU-minutes."]}}